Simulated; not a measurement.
{"formula": "TaSe2", "space_group": "P-6m2", "property": "electron–phonon coupling and superconductivity", "method": {"name": "An attempt at harmonic phonons and their coupling to the electrons by linear response in r²SCAN, without spin–orbit coupling", "program": "dft", "known_error": "In our tests, several metals that have been made had an imaginary phonon in PBEsol, and of the 48 that didn't, three had one in r²SCAN."}, "notes": ["The run wasn't on the structure given, but on the one to which it relaxes again in r²SCAN without dispersion forces or moments.", "The remaining notes are on the crystal's structure and ground state.", "The magnetic orders were compared without spin–orbit coupling, which is strong on Ta, and can change which is lowest."], "caution": "The crystal's structure or ground state is in some doubt; see the notes after the results.", "structure": {"cell": {"a": 3.455, "c": 25.866}, "sites": [["Ta", "1a", 0, 0, 0], ["Ta", "1d", "1/3", "2/3", 0.5], ["Ta", "2g", 0, 0, 0.2491], ["Se", "2g", 0, 0, 0.4356], ["Se", "2h", "1/3", "2/3", 0.0644], ["Se", "2i", "2/3", "1/3", 0.1849], ["Se", "2i", "2/3", "1/3", 0.3136]], "relaxed_in": "r²SCAN+rVV10", "starting_structure": "a calculated one from the Materials Project"}, "values": {"electron_phonon_coupling_lambda": null, "superconducting_temperature_K": null}, "ground_state": {"method": "r²SCAN+rVV10", "program": "dft", "energy_above_hull_meV_per_atom": 0, "magnetic_order": "ferromagnetic", "kind_of_order_is_decided_in_this_method": false}, "notes_on_the_results": {"notes": ["No value is given. The ground state has moments, which a run in PBEsol didn't keep, and this calculation is of the crystal without them.", "In r²SCAN it has an imaginary harmonic phonon, of 8.4i meV at q = (0.5, 0, 0) in the reciprocal axes of the cell that is given. The crystal may distort, or be held by its atoms' own motion, or the functional may be wrong. In that phonon, Ta has 66% of the atoms' mean square displacement and Se 34%. That displacement is 71% in the plane of a and b and 29% along c. Of the mean square motion between Ta and its nearest neighbours (Se), 4% is along the bonds and the rest across them.", "The remaining notes are on the crystal's structure and ground state.", "The magnetic order is undecided, since the lowest states are too close to rank with confidence. DFT often gives a metal weak moments that the real one lacks, so this one's may not be real.", "Spin–orbit coupling takes the ground state's density of states at the Fermi level from 0.45 to 0.61 per eV per atom. So large a change may come from a sharp peak, and is then unreliable.", "Spin–orbit coupling takes the ground state's largest spin moment from 0.41 to 0.27 μB."]}, "run_times": {"this_property": ["r²SCAN single point (12 atoms, 49 k-points): 15 s on 4 vCPUs (AMD EPYC).", "r²SCAN relaxation, 2 runs (12 atoms): 17 s (242 k-points, 6 steps) and 19 s (392 k-points, 4 steps) on 16 vCPUs (AMD EPYC).", "r²SCAN DFPT electron–phonon coupling with its ground state, Boltzmann resistivity and Eliashberg equations, stopped early after an imaginary phonon (12 atoms, 128 k-points, 16-point q-mesh): 3.9 min on 60 vCPUs (Intel Xeon).", "Together these used 4.1 vCPU-hours."]}}